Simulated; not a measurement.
{"material": "amorphous Ge₁₃Se₅₇S₃₀", "nominal_atomic_percent": {"Ge": 13.0, "S": 30.0, "Se": 57.0}, "how_its_cells_were_made": "A learned potential (a NEP) cooled 6 melts of about 100 atoms (starting temperature 1200 K) at 0.7 K/ps, under 0.3 GPa, and another, PET-MAD, annealed them. VASP, in r²SCAN+rVV10 without spin, then relaxed each glass's atoms and volume at 0 K. The melts were cooled under a load, which was chosen to bring six trial glasses near their measured densities. So fast a quench leaves more disorder than a real glass has, and the composition may really crystallise or unmix.", "cell": "Number 6 of 6. One cell's values scatter about the glass's.", "atoms_in_the_cell": {"Ge": 13, "S": 30, "Se": 57}, "structure": {"method": "A learned potential's quench, last relaxed in r²SCAN+rVV10 by our DFT code.", "cubic_cell_side_angstrom": 14.383, "positions_angstrom": {"Ge": [[13.63, 12.2, 7.82], [3.82, 9.27, 7.96], [11.05, 7.03, 7.37], [1.69, 4.54, 11.1], [14.15, 6.47, 5.22], [3.71, 8.53, 1.23], [0.2, 7.11, 12.5], [2.96, 7.84, 10.4], [1.61, 7.31, 3.02], [10.6, 10.56, 7.71], [5.18, 12.16, 7.08], [6.36, 9.7, 13.83], [12.01, 11.29, 4.59]], "S": [[8.02, 14.04, 12.46], [1.19, 8.21, 5.01], [12.97, 2.5, 10.72], [1.47, 8.8, 1.32], [6.35, 10.49, 6.1], [6.95, 2.0, 3.52], [11.47, 12.59, 8.15], [5.08, 8.83, 6.14], [2.81, 0.64, 3.56], [1.71, 2.79, 9.7], [12.43, 10.18, 2.67], [14.12, 2.82, 9.07], [0.18, 11.05, 9.53], [11.37, 3.6, 6.02], [11.96, 6.91, 5.29], [2.48, 12.46, 13.79], [5.82, 11.72, 12.96], [4.8, 9.06, 9.99], [11.62, 13.49, 4.48], [12.42, 6.86, 0.74], [8.86, 7.33, 6.99], [8.85, 10.47, 9.08], [6.03, 12.5, 9.14], [4.75, 8.16, 13.66], [1.34, 5.91, 14.06], [0.08, 5.7, 3.14], [2.13, 7.88, 8.3], [9.83, 1.66, 8.53], [11.8, 13.02, 0.88], [14.33, 5.86, 10.66]], "Se": [[13.41, 3.11, 1.39], [6.68, 4.83, 1.2], [9.74, 12.64, 12.11], [9.5, 0.52, 1.73], [9.54, 13.56, 3.78], [7.83, 7.39, 3.53], [1.57, 8.96, 11.95], [8.46, 1.63, 11.64], [6.79, 10.05, 1.77], [8.31, 6.71, 12.59], [3.82, 6.59, 2.59], [9.73, 8.19, 2.46], [10.29, 11.75, 14.19], [13.74, 13.56, 12.06], [4.23, 5.76, 5.83], [8.43, 9.03, 12.8], [5.57, 3.55, 2.86], [8.19, 12.61, 8.86], [11.32, 5.33, 9.05], [13.22, 11.47, 11.23], [7.2, 0.42, 1.94], [1.24, 3.83, 13.31], [5.38, 2.16, 13.31], [14.01, 11.0, 5.82], [7.12, 3.05, 6.67], [0.89, 14.08, 4.12], [9.07, 4.76, 9.49], [3.77, 11.72, 12.17], [3.0, 11.44, 7.55], [5.2, 4.44, 13.78], [12.33, 2.02, 14.0], [5.4, 14.2, 5.92], [10.03, 10.29, 5.43], [4.43, 13.59, 3.85], [0.14, 0.91, 5.97], [8.82, 3.02, 13.53], [12.11, 0.49, 10.85], [7.87, 6.6, 10.23], [8.46, 5.97, 5.29], [8.09, 1.05, 7.26], [0.53, 4.99, 6.89], [13.45, 11.66, 1.36], [3.73, 5.7, 11.08], [10.36, 6.31, 1.05], [2.2, 0.28, 13.63], [0.69, 14.07, 7.9], [3.89, 1.24, 0.54], [11.95, 8.84, 8.62], [10.62, 2.97, 4.04], [4.53, 10.52, 2.2], [10.99, 3.76, 13.15], [5.58, 3.53, 8.44], [2.52, 4.22, 5.86], [11.54, 1.7, 7.14], [12.59, 8.15, 13.26], [5.42, 5.75, 7.92], [12.56, 1.92, 3.21]]}}, "density": {"method": "The volume that VASP's r²SCAN+rVV10 gave after the learned potential's quench.", "known_error": "It was about 4% under the measured density in 32 chalcogenide glasses and films.", "g_per_cm3": 3.58}, "thermal_conductivity": {"method": "Calculated by the harmonic theory of Allen and Feldman, in r²SCAN+rVV10 without spin, by our plane-wave PAW DFT code. That relaxed the cell's atoms again at its volume, to 0.003 eV/Å, and found its force constants by perturbation theory, at 300 eV and Γ. They were interpolated to 4×4×4 wavevectors, with the long-ranged forces of the Born charges. A mode's diffusivity sums its couplings to the others by the heat flux, and we gave that sum's delta function a Gaussian's standard deviation of 0.43 meV, which is four spacings of the lower half of the modes. The modes have Bose–Einstein statistics, and the structure is frozen at every temperature. Anharmonicity, the long free paths of sound waves, any electrons' heat and a film's interfaces are left out.", "known_error": "It usually reads low, and it failed its check on changes. For about 35 chalcogenide glasses and films at room temperature, it gave a median of about 0.75 of the measured value, and 0.6 to 1.15 for eight in ten. Most bulk selenides read about 0.7, as did Ge₂Sb₂Te₅, the best-measured film, while one laboratory's films and two Te-rich glasses mostly read high. It followed the changes among bulk Ge–Ga–Se glasses, but among like tellurides it did worse than assuming none. Other temperatures are unchecked, and many such glasses soften or crystallise below 600 K.", "at_300_k_w_per_m_k": 0.118, "along_x_y_and_z_at_300_k_w_per_m_k": [0.122, 0.104, 0.128], "by_temperature_w_per_m_k": {"100 K": 0.108, "150 K": 0.114, "200 K": 0.116, "250 K": 0.117, "300 K": 0.118, "400 K": 0.119, "500 K": 0.119, "600 K": 0.12}}, "dielectric_response": {"method": "Perturbation theory in r²SCAN+rVV10 by our DFT code, on one shifted k-point, with the ions' part from the harmonic modes at Γ. One soft mode can dominate that part in a cell.", "known_error": "These weren't checked against measurements, and defect levels in a quenched cell's gap can inflate them. In 99 chalcogenide cells the electronic constant was a median 6% above that of a method in VASP, and the static one 9%.", "electronic_dielectric_constant": 5.74, "static_dielectric_constant": 6.74, "mean_born_charges_e": {"Ge": 2.42, "S": -0.76, "Se": -0.15}}, "run_times": ["r²SCAN+rVV10 relaxation, perturbation theory with a field and Allen–Feldman sums in our DFT code (100 atoms): 1,125 s on 16 vCPUs (AMD EPYC)."]}